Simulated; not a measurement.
{"formula": "Tl2MnCl2F2", "space_group": "I4/mmm", "property": "orbital make-up of the electronic states", "method": {"name": "r²SCAN+U+rVV10 (U = 1.7 eV on Mn), with Löwdin's projections of the states", "program": "our DFT code", "known_error": "In our tests on eleven compounds of Cr to Ni, VASP's U, which acts on other orbitals than our DFT code's, gave the d states 1 to 9 points more of the valence edge, in one made the lowest empty state another band's, and moved the d states' centre up by up to 0.4 eV and the anion's p down by up to 0.6 in the five where those were compared, while another choice of orbitals often changes a share by 10 to 60% of itself."}, "notes": ["Our DFT code projects the states on free atoms' orbitals, made orthogonal by Löwdin's method, and our own script averages over energy, so counts and shares are approximate.", "A shell's centre is the mean energy of the middle 80% of its filled states, over all its element's atoms, and its marks are the means around their 10% and 90% points. Its count includes its share of the bonds, so a formally empty shell has one too.", "What a shell has below the lowest energy that is counted, as in the 2s bands of N, O and F, is left out, so its count can be short.", "Energies are from the valence-band top, and states are counted down to −12 eV, or −17 for Tl 6s. A shell may have gaps between its marks, so its centre is a mean and needn't be a level. Weight in a distant band can pull a mark far out, and the centre too.", "The U lowers the filled states of the shell that it acts on and raises the empty ones, so these figures depend on its size.", "The shares of the highest filled and the lowest empty state are means over any states that are degenerate with them. Those within 0.3 eV can differ, since a flatter band nearby can outweigh that state.", "The rest of the states lies in shells that aren't named, such as most elements' outer s, or in no orbital, as between the atoms. Most metals' empty p shells aren't projected on, so their neighbours' counts and shares take in part of that weight.", "These states are calculated without spin–orbit coupling, which would split Tl 6p.", "The remaining notes are on the crystal's structure and ground state.", "In our tests on five chlorides and bromides, the gap in r²SCAN with a U was up to 1.5 eV too narrow. We have tested no fluoride, whose gap may be several eV too narrow.", "With spin–orbit coupling a gap in r²SCAN+U+rVV10 is usually too narrow, so it needn't be nearer the real one than the gap without.", "r²SCAN+U+rVV10 can choose the wrong magnetic order, or give one to a crystal that really has none."], "values": {"filled_shells": {"Tl 6s": {"electrons_per_atom": 1.9, "centre_eV": -3.04, "lower_mark_eV": -5.4, "upper_mark_eV": -0.5}, "Tl 6p": {"electrons_per_atom": 0.6, "centre_eV": -3.21, "lower_mark_eV": -4.9, "upper_mark_eV": -1.3}, "Mn 3d": {"electrons_per_atom": 5.1, "centre_eV": -2.44, "lower_mark_eV": -4.8, "upper_mark_eV": -0.8}, "Cl 3p": {"electrons_per_atom": 5.5, "centre_eV": -2.44, "lower_mark_eV": -4.4, "upper_mark_eV": -0.7}, "F 2p": {"electrons_per_atom": 5.7, "centre_eV": -3.97, "lower_mark_eV": -5.4, "upper_mark_eV": -2.1}}, "shares_within_0.3_eV_of_the_valence_band_top_percent": {"Cl 3p": 46, "Tl 6s": 37, "Mn 3d": 8, "F 2p": 6, "Tl 6p": 2, "the rest": 1}, "shares_within_0.3_eV_of_the_conduction_band_bottom_percent": {"Tl 6p": 71, "Cl 3p": 3, "Tl 6s": 3, "Mn 3d": 3, "F 2p": 2, "the rest": 19}, "shares_of_the_highest_filled_state_percent": {"Cl 3p": 47, "Tl 6s": 43, "Mn 3d": 5, "F 2p": 3, "Tl 6p": 1, "the rest": 1}, "shares_of_the_lowest_empty_state_percent": {"Tl 6p": 73, "Mn 3d": 4, "Cl 3p": 2, "F 2p": 2, "the rest": 19}}, "structure": {"cell": {"a": 4.37, "c": 15.586}, "sites": [["Tl", "4e", 0, 0, 0.3699], ["Mn", "2a", 0, 0, 0], ["Cl", "4e", 0, 0, 0.1625], ["F", "4c", 0, 0.5, 0]], "relaxed_in": "r²SCAN+U+rVV10 (U = 1.7 eV on Mn)", "starting_structure": "a calculated one from the Alexandria database"}, "ground_state": {"method": "r²SCAN+U+rVV10", "program": "our DFT code", "energy_above_hull_meV_per_atom": 28, "magnetic_order": "antiferromagnetic"}, "run_times": {"this_property": ["Our DFT code, r²SCAN+U+rVV10 single point with density of states (14 atoms, 100 k-points, 900-point k-mesh for the density of states, spin-polarised): 51 s on 16 vCPUs (Intel Xeon)."]}}